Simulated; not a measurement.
{"formula": "EuNp(PO4)2", "space_group": "P-1", "property": "magnetic ground state among collinear orders", "method": {"name": "r²SCAN", "program": "dft", "known_error": "On compounds of Ce, Yb and the actinides in our tests, it told rightly whether a magnet has a net moment or is an antiferromagnet in 29 of 41, and gave moments to 30 of 43 that have no magnetic order."}, "notes": ["The moments are spins alone, and a site's is that within a sphere whose radius is about 0.4 of its atom's shortest bond.", "The values with spin–orbit coupling rest on a further run, with no atom moved and the spins started along c. All the others leave it out. A small change in an actinide's spin doesn't show that the coupling matters little.", "The polarisation is averaged over about 0.1 eV.", "r²SCAN can make the volume of a compound of divalent Eu 5% too small. It also binds trivalent Eu too weakly, by about 0.6 eV for each Eu atom beyond its usual error, in our test against measurement.", "A partly filled 5f shell has several states in r²SCAN, and a calculation can end in one that is up to 0.1 eV per atom above the lowest, with another gap and another ranking of the magnetic orders.", "The moments on neptunium are the spins alone, without the orbital moment, which opposes the spin and is usually as large or larger. The real moments on neptunium, and their order, may be quite different, or they may vanish.", "r²SCAN can give a metal moments that are too large, or that the real one lacks, and can choose the wrong order."], "caution": "Some of these results are doubtful; see the notes after them.", "values": {"magnetic_order": "ferromagnetic", "kind_of_order_is_decided_in_this_method": false, "net_moment_μB_per_formula_unit": 10.0, "magnetisation_T": 0.8, "site_moments_μB": {"Eu": 6.33, "Np": 3.17}, "spin_polarisation_at_fermi_level_percent": 100, "whole_band_gap_of_the_insulating_spin_eV": 4.64, "with_spin_orbit": {"sizes_of_spin_moments_μB": {"Eu": 6.31, "Np": 3.02}, "net_spin_moment_μB_per_formula_unit": 9.84}, "without_it_on_the_same_k_points": {"sizes_of_spin_moments_μB": {"Eu": 6.32, "Np": 3.17}, "net_spin_moment_μB_per_formula_unit": 10.0}, "list_of_orders": [{"order": "spins opposed in all of the Np–Np pairs at 4.21 Å, none at 4.34 Å, none of the Eu–Eu pairs at 4.07 Å and none of the Eu–Np pairs at 3.98 Å", "energy_meV_per_magnetic_atom": -5.7}, {"order": "spins opposed in none of the Np–Np pairs at 4.21 Å, all at 4.34 Å, all of the Eu–Eu pairs at 4.07 Å and none of the Eu–Np pairs at 3.98 Å", "energy_meV_per_magnetic_atom": -5.4}, {"order": "spins opposed in none of the Np–Np pairs at 4.21 Å, none at 4.34 Å, all of the Eu–Eu pairs at 4.07 Å and half of the Eu–Np pairs at 3.98 Å", "energy_meV_per_magnetic_atom": -3.9}, {"order": "Eu opposed to Np (spins opposed in none of the Np–Np pairs at 4.21 Å, none at 4.34 Å, none of the Eu–Eu pairs at 4.07 Å and all of the Eu–Np pairs at 3.98 Å)", "energy_meV_per_magnetic_atom": -2.3}, {"order": "parallel spins", "energy_meV_per_magnetic_atom": 0}]}, "structure": {"cell": {"a": 6.399, "b": 6.729, "c": 6.972, "alpha": 89.51, "beta": 89.74, "gamma": 76.4}, "sites": [["Eu", "2i", 0.094, 0.2168, 0.1571], ["Np", "2i", 0.3955, 0.2781, 0.6658], ["P", "2i", 0.1149, 0.6946, 0.3393], ["P", "2i", 0.3898, 0.8031, 0.8324], ["O", "2i", -0.0012, 0.6145, 0.1732], ["O", "2i", 0.0601, 0.241, 0.5068], ["O", "2i", 0.1964, 0.977, 0.8842], ["O", "2i", 0.2236, 0.8668, 0.281], ["O", "2i", 0.296, 0.6195, 0.788], ["O", "2i", 0.3089, 0.5253, 0.4048], ["O", "2i", 0.4401, 0.2473, 0.008], ["O", "2i", 0.4977, 0.1206, 0.3419]], "relaxed_in": "r²SCAN", "starting_structure": "a guess, made by putting other elements into another crystal's structure, and relaxing or resizing it with learned potentials"}, "ground_state": {"method": "r²SCAN", "program": "dft", "energy_above_hull_meV_per_atom": 0}, "notes_on_the_results": {"notes": ["By their coarse meshes of k-points, the list's energies can be several meV off.", "Its Eu has a moment of about 6 μB, which marks it as trivalent, or nearly so. The real trivalent ion has no moment in its ground state, since its orbital moment, which is left out here, cancels its spin. r²SCAN also puts its one empty majority-spin 4f level at or just above the Fermi level, which closes any real gap or makes it far too narrow.", "The magnetic order is undecided, since the lowest states are too close to rank with confidence. One of them has a net moment of 6.4 μB per formula unit, and the values are for another.", "This is the lowest state found from 34 collinear starts. The list's distances and energies, per Eu or Np atom, are from rougher runs with fewer k-points, on the structure relaxed from parallel spins. With the two compared states relaxed and with the full k-points, the best other state lies 3.3 meV per Eu or Np atom higher. The list leaves out further states, from −3.6 up.", "The ground state's Fermi level lies less than 0.1 eV above a gap of about 0.4 eV, with 2 electrons between them for every 24 atoms, and less than 0.1 eV below a gap of about 1.3 eV, with 2 holes between them for every 24 atoms. It is a half-metal, with its gap in the minority spin. r²SCAN puts europium's filled 4f states too high, which often closes a gap, and then makes its magnetic order and spin polarisation unreliable. In that functional the crystal's electrons nearly fill whole bands, so the real one may well be a semiconductor. r²SCAN puts the filled 5f levels of neptunium too high and the empty ones too low, which can close a gap, and then makes its magnetic order and spin polarisation unreliable. Such salts are usually insulators, so the real crystal may well have a gap."]}}